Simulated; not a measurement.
{"material": "amorphous Hf₀.₈Sc₀.₂O₁.₉ on 4H-SiC", "family": "amorphous insulators on GaN and silicon carbide", "design": {"channel": "4H-SiC", "host": "Hf", "guest": "Sc", "share": 0.2, "nitrogen": 0}, "what": "one cell of amorphous Hf₀.₈Sc₀.₂O₁.₉", "formula": "Hf24Sc6O57", "method": "Quenched from the melt with the learned potential PET-MAD, which also gave the vibrations, and relaxed with its cell in r²SCAN (our DFT code). The gap with vibrations is from one snapshot, so its difference from the gap at rest is noisy. A gap is at Γ. It passes over one filled level for every 20 anions, and up to as many empty ones that are spread over fewer than ten atoms. The optical permittivity is from r²SCAN in VASP.", "check_against_measurements": {"summary": "Barriers for holes were compared with 18 photoemission values from three groups, mostly of simple oxides on GaN. A change of insulator within one group's values was 0.63 eV off, against 1.03 eV for predicting no change, but among the metal oxides alone it was hardly better than predicting no change. Barriers for electrons failed the same check (1.6 eV off, no better than no change), and oxynitrides, the interface's own dipole and the other properties are unchecked.", "properties": {"barrier for holes": {"bar": "missed, with an error in a change of 0.63 eV, where 0.5 was allowed and predicting no change gives 1.03", "least_change_taken_as_resolved": "0.65 eV"}}, "failed": {"barrier for electrons": "an error in a change of 1.63 eV, against a bar of 0.50 and 1.60 for predicting no change"}}, "known_limit": "Against 12 measured cases on GaN and SiC, ten of this method's conduction edges were within about 0.8 eV, as often high as low. MgO's was about 3 eV too low, and that of an oxide of Al and Ti 1.5 eV too high. So a change in the barrier for electrons between insulators was no better than predicting none.", "caveats": ["By our own rule, a cell is partly crystallised if its cations' strongest Bragg peak is over half a perfect crystal's. Glassy ones have 0.15 to 0.4 of it, and some lie between.", "The hybrid's gaps of these glasses can miss those of real films by about 2 eV either way. Silica's is 9.9 eV against a measured 8.9 (Afanas'ev and Stesmans, 2000), and MgO's barriers on GaN are 2.3 eV for holes and 0.1 for electrons, against a measured 1.2 and 2.8 (Supardan and colleagues, 2019)."], "quench_ps": 13.8, "partly_crystallised": false, "density_g_cm3": 8.113, "optical_permittivity_zz": 4.148, "gap_ev": {"r2scan": 4.562, "hse06": 5.666, "dielectric_dependent_pbe0": 6.342, "dielectric_dependent_pbe0_with_vibrations": 6.053}, "cations": {"Hf": {"anions_around": 6.292, "median_bond_angstrom": 2.113}, "Sc": {"anions_around": 6.0, "median_bond_angstrom": 2.104}}, "largest_force_left_ev_angstrom": 0.033, "structure_from_learned_potential": {"lattice_angstrom": [[10.414, 0.0, 0.0], [0.0, 10.414, 0.0], [0.0, 0.0, 10.414]], "sites_fractional": [["Hf", 0.9277, 0.1478, 0.525], ["O", 0.9072, 0.5663, 0.403], ["Hf", 0.2439, 0.5779, 0.755], ["Hf", 0.5946, 0.1985, 0.7307], ["O", 0.6791, 0.8546, 0.224], ["Hf", 0.0946, 0.3984, 0.0415], ["Sc", 0.105, 0.2809, 0.7309], ["O", 0.6924, 0.3665, 0.0798], ["O", 0.4193, 0.5914, 0.8741], ["Hf", 0.2348, 0.8163, 0.4741], ["Sc", 0.7742, 0.6827, 0.3055], ["O", 0.2672, 0.0212, 0.1102], ["Hf", 0.6544, 0.7654, 0.0353], ["O", 0.7085, 0.5952, 0.9097], ["O", 0.9239, 0.7566, 0.2047], ["O", 0.0847, 0.8571, 0.5941], ["O", 0.9898, 0.383, 0.8787], ["O", 0.3965, 0.7653, 0.3563], ["O", 0.6468, 0.5809, 0.4147], ["Hf", 0.8454, 0.9566, 0.269], ["O", 0.9593, 0.4732, 0.1547], ["Hf", 0.3217, 0.6304, 0.0578], ["O", 0.9383, 0.2931, 0.3918], ["O", 0.5112, 0.2688, 0.2335], ["O", 0.8093, 0.8755, 0.9933], ["Sc", 0.0551, 0.6157, 0.2545], ["Hf", 0.4597, 0.8865, 0.7463], ["O", 0.2461, 0.4016, 0.7089], ["O", 0.2672, 0.2872, 0.0622], ["O", 0.8424, 0.8149, 0.4318], ["O", 0.318, 0.6645, 0.5907], ["Hf", 0.8244, 0.4172, 0.5101], ["O", 0.4829, 0.0407, 0.3642], ["O", 0.6199, 0.3892, 0.7565], ["Sc", 0.8687, 0.3106, 0.216], ["Hf", 0.3354, 0.3548, 0.2352], ["O", 0.7209, 0.1321, 0.8879], ["Hf", 0.4137, 0.9306, 0.2178], ["O", 0.5468, 0.7823, 0.5906], ["O", 0.8319, 0.8204, 0.6826], ["O", 0.2472, 0.9658, 0.3473], ["O", 0.8256, 0.5651, 0.6401], ["O", 0.1921, 0.5432, 0.9416], ["O", 0.6747, 0.6101, 0.1582], ["O", 0.0002, 0.0422, 0.3744], ["Hf", 0.4728, 0.6408, 0.4734], ["Hf", 0.3275, 0.1136, 0.4857], ["O", 0.7631, 0.0452, 0.4366], ["Sc", 0.7048, 0.8855, 0.5505], ["O", 0.3253, 0.9513, 0.5942], ["O", 0.5882, 0.841, 0.8736], ["O", 0.7332, 0.2422, 0.5728], ["O", 0.4424, 0.0742, 0.7972], ["O", 0.4271, 0.4794, 0.3616], ["O", 0.4992, 0.2661, 0.9339], ["O", 0.5007, 0.0445, 0.0773], ["Hf", 0.3474, 0.135, 0.9633], ["O", 0.9576, 0.6558, 0.9515], ["O", 0.2453, 0.2218, 0.3391], ["Hf", 0.8179, 0.9638, 0.8155], ["O", 0.7679, 0.1288, 0.195], ["O", 0.943, 0.0741, 0.706], ["O", 0.1707, 0.7414, 0.1226], ["Sc", 0.6206, 0.1809, 0.4082], ["O", 0.0175, 0.9143, 0.8655], ["O", 0.2107, 0.5025, 0.1894], ["O", 0.1092, 0.6864, 0.4226], ["O", 0.282, 0.8494, 0.8162], ["Hf", 0.1456, 0.9783, 0.7362], ["Hf", 0.9548, 0.7033, 0.5623], ["O", 0.1535, 0.139, 0.5896], ["O", 0.0551, 0.6141, 0.7125], ["Hf", 0.595, 0.4598, 0.2448], ["Hf", 0.5651, 0.4647, 0.9195], ["Hf", 0.1237, 0.091, 0.2285], ["O", 0.4498, 0.4854, 0.1033], ["Hf", 0.0113, 0.8169, 0.0317], ["O", 0.1885, 0.1387, 0.8503], ["O", 0.9938, 0.9828, 0.1394], ["O", 0.4539, 0.7746, 0.0962], ["O", 0.033, 0.2369, 0.1386], ["Hf", 0.6394, 0.1785, 0.0572], ["O", 0.7153, 0.3521, 0.3479], ["O", 0.6573, 0.0095, 0.6851], ["O", 0.9588, 0.331, 0.621], ["Hf", 0.8875, 0.5434, 0.826], ["O", 0.4805, 0.2044, 0.5583]]}, "structure_after_r2scan": {"lattice_angstrom": [[10.321, 0.217, 0.075], [0.217, 10.505, 0.109], [0.075, 0.109, 10.324]], "sites_fractional": [["Hf", 0.9218, 0.1484, 0.5243], ["O", 0.9117, 0.5673, 0.4047], ["Hf", 0.2415, 0.5627, 0.7533], ["Hf", 0.5887, 0.2027, 0.7285], ["O", 0.6639, 0.8585, 0.229], ["Hf", 0.0993, 0.3986, 0.0443], ["Sc", 0.0968, 0.2768, 0.7343], ["O", 0.6915, 0.3683, 0.0715], ["O", 0.4156, 0.5937, 0.866], ["Hf", 0.2359, 0.8154, 0.4766], ["Sc", 0.7696, 0.6836, 0.3114], ["O", 0.2784, 0.0177, 0.113], ["Hf", 0.6585, 0.7651, 0.0339], ["O", 0.7014, 0.5942, 0.9084], ["O", 0.9161, 0.7549, 0.2031], ["O", 0.0874, 0.853, 0.6015], ["O", 0.9922, 0.3858, 0.8831], ["O", 0.4074, 0.7619, 0.3599], ["O", 0.6533, 0.5694, 0.4226], ["Hf", 0.846, 0.956, 0.2657], ["O", 0.9592, 0.4719, 0.1568], ["Hf", 0.3225, 0.635, 0.0514], ["O", 0.9404, 0.2951, 0.3938], ["O", 0.5167, 0.269, 0.2306], ["O", 0.8053, 0.8881, 0.0055], ["Sc", 0.0535, 0.6123, 0.2582], ["Hf", 0.4608, 0.8889, 0.7498], ["O", 0.2462, 0.3875, 0.7143], ["O", 0.2753, 0.2884, 0.0651], ["O", 0.8386, 0.8154, 0.4296], ["O", 0.3162, 0.6579, 0.5926], ["Hf", 0.8184, 0.4223, 0.5101], ["O", 0.4898, 0.039, 0.3705], ["O", 0.6149, 0.3948, 0.7446], ["Sc", 0.8717, 0.308, 0.2143], ["Hf", 0.3377, 0.3544, 0.2396], ["O", 0.7201, 0.1355, 0.8807], ["Hf", 0.4348, 0.9275, 0.2221], ["O", 0.5461, 0.7803, 0.5931], ["O", 0.8309, 0.8239, 0.6795], ["O", 0.2555, 0.965, 0.3509], ["O", 0.8239, 0.5707, 0.6394], ["O", 0.1901, 0.5456, 0.9426], ["O", 0.6791, 0.612, 0.1627], ["O", 0.9984, 0.0387, 0.3736], ["Hf", 0.4778, 0.6356, 0.4817], ["Hf", 0.3274, 0.1107, 0.4876], ["O", 0.763, 0.0473, 0.4336], ["Sc", 0.6986, 0.8908, 0.5473], ["O", 0.3248, 0.9476, 0.5983], ["O", 0.6065, 0.8477, 0.8666], ["O", 0.7295, 0.2434, 0.5692], ["O", 0.4409, 0.0762, 0.7961], ["O", 0.4296, 0.4806, 0.3612], ["O", 0.4983, 0.2675, 0.9256], ["O", 0.5104, 0.0458, 0.0765], ["Hf", 0.3467, 0.1334, 0.9639], ["O", 0.9439, 0.6626, 0.9468], ["O", 0.2466, 0.2195, 0.3384], ["Hf", 0.8106, 0.9623, 0.8158], ["O", 0.7731, 0.1296, 0.1891], ["O", 0.938, 0.0742, 0.7065], ["O", 0.1671, 0.7376, 0.121], ["Sc", 0.6182, 0.1844, 0.4072], ["O", 0.0113, 0.9107, 0.8633], ["O", 0.2104, 0.5012, 0.1903], ["O", 0.109, 0.6968, 0.4181], ["O", 0.2867, 0.86, 0.8308], ["Hf", 0.1427, 0.9788, 0.7389], ["Hf", 0.9549, 0.7064, 0.5629], ["O", 0.1495, 0.1371, 0.591], ["O", 0.0545, 0.6084, 0.7111], ["Hf", 0.5961, 0.4619, 0.2405], ["Hf", 0.5642, 0.464, 0.913], ["Hf", 0.1278, 0.084, 0.229], ["O", 0.4506, 0.4879, 0.0993], ["Hf", 0.0076, 0.8143, 0.0306], ["O", 0.1824, 0.135, 0.8566], ["O", 0.0029, 0.9768, 0.1409], ["O", 0.4582, 0.7732, 0.089], ["O", 0.0389, 0.2339, 0.1366], ["Hf", 0.6405, 0.1816, 0.0543], ["O", 0.7168, 0.3504, 0.3436], ["O", 0.652, 0.0152, 0.679], ["O", 0.9487, 0.3316, 0.6265], ["Hf", 0.8854, 0.5448, 0.8255], ["O", 0.4736, 0.2082, 0.5553]]}, "run_times": ["r²SCAN and HSE06 on the channel's crystal in our DFT code (8 atoms): 8 s on 16 vCPUs (Intel Xeon).", "melt, quench and vibrations of the glass with PET-MAD, 6 runs (87 atoms): 2,039 to 2,196 s each on 4 vCPUs (AMD EPYC).", "r²SCAN relaxation of the glass in our DFT code, 6 runs (87 atoms): 123 to 295 s each on 16 vCPUs (AMD EPYC, Intel Xeon).", "levels of the glass in our DFT code, once with HSE06 and twice with dielectric-dependent PBE0, 6 runs (87 atoms): 292 to 955 s each on 16 vCPUs (AMD EPYC, Intel Xeon).", "melt and quench of the insulator on the channel with PET-MAD, 10 runs (267 atoms): 699 to 1,889 s each on 16 vCPUs (AMD EPYC, Intel Xeon).", "r²SCAN relaxation of the stack in our DFT code, 10 runs (363 atoms): 223 to 394 s each on 16 vCPUs (AMD EPYC, Intel Xeon)."]}